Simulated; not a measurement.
{"formula": "ZnIn2Po4", "space_group": "I-4", "property": "relaxed structure and formation energy", "method": {"name": "r²SCAN+rVV10", "program": "our DFT code", "known_error": "On compounds with a large volume per atom in our tests, it missed measured formation enthalpies by 0.06 eV per atom and volumes by 1.7% on average."}, "notes": ["A learned potential took the relaxation's first steps, and DFT finished it. No distortion of lower symmetry was looked for, except any that an order of spins or orbitals brings, so the crystal may be unstable against one.", "The hull is built from a list of measured and predicted phases of these elements, in the same method. Most of those were relaxed by a learned potential and then loosely by DFT, which in a few left the potential's cell as it was.", "Without spin–orbit coupling, which lowers free atoms of Tl, Pb, Bi and Po, the cohesive energy is too high.", "The density takes Po's mass number as 209.", "A label such as In1 counts that element's sites, in the structure's order.", "Our list of phases has no other structure of this formula, so none was compared.", "Nearly all the compounds of Po from which the hull is built are copies of like elements' compounds, so a missing competing phase is likelier than usual.", "Polonium has no stable isotope, so this crystal is radioactive.", "Without spin–orbit coupling, the gap in r²SCAN+rVV10 of a compound of Pb, Bi or Po can be far wider than the real one, as it is in PbTe and Bi₂Te₃.", "With spin–orbit coupling a gap in r²SCAN+rVV10 is usually too narrow, so it needn't be nearer the real one than the gap without."], "caution": "Some of these results are doubtful; see the notes after them.", "values": {"formation_energy_eV_per_atom": -0.292, "energy_above_hull_meV_per_atom": 0, "cohesive_energy_eV_per_atom": 2.69, "band_gap_eV": 0.38, "gap_is_direct": true, "least_direct_gap_eV": 0.38, "density_g_per_cm3": 7.45, "volume_Å3_per_atom": 36.02, "magnetic_order": "none", "formation_energy_with_spin_orbit_eV_per_atom": -0.215, "band_gap_with_spin_orbit_eV": 0.0, "states_at_fermi_level_with_spin_orbit_per_eV_per_atom": 0.004, "dimensions_of_bonding": 3, "is_polar": false, "nearest_neighbours_Å": {"Zn–Po": 2.74, "In–Po": 2.9}, "neighbours": {"Zn": "4 Po at 2.74 Å [tetrahedron, angles 103 to 113°]", "In1": "4 Po at 2.90 Å [tetrahedron]", "In2": "4 Po at 2.91 Å [tetrahedron, angles 105 to 119°]", "Po": "1 Zn at 2.74 Å and 2 In at 2.90 and 2.91 Å"}, "shortest_distances_of_other_pairs_Å": {"Po–Po": 3.9}, "lowest_mixture_of_other_formulas": [{"formula": "In7Po10", "space_group": "R32", "share_of_atoms": 0.648, "formation_energy_eV_per_atom": -0.267, "structure_is_by_analogy": true}, {"formula": "ZnPo", "space_group": "F-43m", "share_of_atoms": 0.286, "formation_energy_eV_per_atom": -0.272}, {"formula": "In2Po5", "space_group": "C2/m", "share_of_atoms": 0.067, "formation_energy_eV_per_atom": -0.21, "structure_is_by_analogy": true}], "energy_above_that_mixture_meV_per_atom": -27}, "structure": {"cell": {"a": 6.301, "c": 12.702}, "sites": [["Zn", "2a", 0, 0, 0], ["In", "2b", 0, 0, 0.5], ["In", "2c", 0, 0.5, 0.25], ["Po", "8g", 0.2072, 0.2706, 0.8654]], "relaxed_in": "r²SCAN+rVV10", "before_relaxation": {"source": "a guess, made by putting other elements into another crystal's structure, with its cell estimated from like compounds, by learned potentials and a fit to DFT's volumes", "space_group": "I-4", "cell": {"a": 6.364, "c": 12.806}, "sites": [["Zn", "2a", 0, 0, 0], ["In", "2b", 0, 0, 0.5], ["In", "2c", 0, 0.5, 0.25], ["Po", "8g", 0.2113, 0.2664, 0.8675]]}}, "notes_on_the_results": {"notes": ["The values with spin–orbit coupling rest on a further run, with no atom moved. All the others leave it out. In our tests on six compounds, our DFT code and VASP differed by 0.01 eV per atom on average in the coupling's effect on the formation energy. The states at the Fermi level that it has with the coupling are averaged over about 0.1 eV, and the mesh of k-points doesn't resolve so few.", "With a gap as narrow as this crystal's, r²SCAN+rVV10 can put the wrong valley lowest, as it does in Ge.", "The formation energy is relative to hcp Zn, fcc In and simple cubic Po.", "The relaxed crystal is itself among the listed phases, one built by analogy with a form of ZnIn₂Te₄.", "No moments survive from a start with parallel spins.", "The band gap is direct, at Γ.", "With spin–orbit coupling it has no gap, as the valence and conduction bands touch."]}, "run_times": {"relaxation_and_ground_state": ["The learned potential PET-MAD, first guess at the structure, which DFT may not use (7 atoms): 18 s on 4 vCPUs (AMD EPYC).", "Our DFT code, r²SCAN+rVV10 single point, 5 runs (7 atoms): from 17 s (4×4×4 k-mesh, light settings) to 94 s (6×6×6 k-mesh) on 4 vCPUs (Intel Xeon), summing to 4.5 min.", "Our DFT code, r²SCAN+rVV10 relaxation (7 atoms, 75 k-points, 14 steps): 5.5 min on 4 vCPUs (Intel Xeon).", "Our DFT code, r²SCAN+rVV10 relaxation (7 atoms, 144 k-points, 2 steps): 31 s on 16 vCPUs (Intel Xeon).", "Our DFT code, r²SCAN+rVV10 single point with band energies (7 atoms, 5×5×5 k-mesh, bands at 80 k-points): 35 s on 16 vCPUs (Intel Xeon).", "Our DFT code, r²SCAN+rVV10 single point with band energies, 3 runs (7 atoms, 5×5×5 k-mesh): from 81 s (bands at 15 k-points) to 91 s (bands at 18 k-points) on 4 vCPUs (Intel Xeon), summing to 4.3 min.", "Our DFT code, r²SCAN+rVV10+SOC single point with band energies, 2 runs (7 atoms, 4×4×4 k-mesh): 68 s (bands at 8 k-points) and 5.7 min (with a search for the band edges over many further k-points) on 16 vCPUs (Intel Xeon).", "Our DFT code, r²SCAN+rVV10+SOC single point with density of states (7 atoms, 75 k-points, 600-point k-mesh for the density of states): 2.0 min on 16 vCPUs (Intel Xeon).", "Together these used 3.6 vCPU-hours."]}}